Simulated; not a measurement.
{"formula": "InBi", "space_group": "P4/nmm", "property": "phonon-limited electrical resistivity", "method": {"name": "Harmonic phonons and their coupling to the electrons by linear response in r²SCAN, without spin–orbit coupling, and then the Boltzmann equation, whose result our own script scales to the converged plasma energy", "program": "dft", "known_error": "In our tests it gave 0.35 to 1.6 times the measured resistivities of 37 compounds, and typically 0.85 times."}, "notes": ["The mesh of phonons stands for a supercell 17 Å wide. The electrons' smearing of 0.4 eV, with which the phonons were calculated, can hide a weak charge-density wave. For the sums over the Fermi surface, the phonons and their coupling were interpolated onto a much denser mesh.", "The resistivity that is given without an axis is the inverse of the conductivity's mean over directions, the mean free path is a mean too, and the plasma energy a root mean square.", "Spin–orbit coupling is left out, which may matter with Bi.", "In our tests on 20 superconductors, λ in r²SCAN was typically 1.5 times the value inferred from experiment.", "The remaining notes are on the crystal's structure and ground state.", "A real form can lie above another if it is made at high pressure or temperature. DFT can also misrank two forms, as r²SCAN puts rutile above anatase, and hcp Co above bcc."], "caution": "Some of these results are doubtful; see the notes after them.", "values": {"resistivity_300K_microohm_cm": 48, "resistivity_by_axis_300K_microohm_cm": {"a": 41, "c": 75}, "resistivity_rise_300K_percent_per_K": 0.34, "resistivity_77K_microohm_cm": 11, "resistivity_of_8nm_wire_along_best_of_three_axes_300K_microohm_cm": 66, "current_weighted_mean_free_path_300K_nm": 9.1, "drude_lifetime_300K_fs": 9.5, "electronic_thermal_conductivity_by_wiedemann_franz_300K_W_per_m_K": 15, "plasma_energy_eV": 3.3, "plasma_energy_by_axis_eV": {"a": 3.5, "c": 2.7}, "root_mean_square_fermi_speed_1e6_m_per_s": 0.69, "states_of_both_spins_at_fermi_level_per_eV_per_atom": 0.27, "electron_phonon_coupling_lambda": 0.52, "transport_electron_phonon_coupling": 0.48, "phonon_energy_below_which_half_of_the_transport_coupling_lies_meV": 4.9, "phonon_energy_below_which_half_of_the_resistivity_at_77K_lies_meV": 4.8}, "measured": ["Measured: resistivity 100 μΩ cm."], "structure": {"origin_choice": 2, "cell": {"a": 4.863, "c": 5.157}, "sites": [["In", "2a", 0.75, 0.25, 0], ["Bi", "2c", 0.25, 0.25, 0.3667]], "relaxed_in": "r²SCAN+rVV10", "starting_structure": "a measured one from the Crystallography Open Database"}, "ground_state": {"method": "r²SCAN+rVV10", "program": "dft", "energy_above_hull_meV_per_atom": 12, "magnetic_order": "none"}, "notes_on_the_results": {"notes": ["A separate calculation in PBEsol, with spin–orbit coupling, gave 78 μΩ cm at 300 K, so either value may be well off.", "The values aren't for the structure given, but for the one to which it relaxes again in r²SCAN without dispersion forces, where its volume is 3.7% larger and its cell's proportions change by 4%.", "In μΩ cm, the resistivity is 1207 times the transport coupling, λ_tr, over the square of the plasma energy in eV, times 0.99 for how fully 300 K excites the phonons, and times 0.90 for the rest: the current favours the states that scatter least, and the bands change within kT of the Fermi level. The rise with temperature and the value at 77 K are by Ziman's formula, which at 77 K lay 10 to 80% above the full Boltzmann equation in our tests.", "The wire is a square one along a, the best of three directions at right angles, whose walls scatter every electron diffusely. Wires in other directions may differ: in our two tests on cubic metals, they gave up to 7% more in NiAl, and about twice as much in ReO₃.", "The mean free path isn't scaled to the converged plasma energy, and its convergence with the mesh for the Fermi surface wasn't checked. With an eighth of the points on the mesh for the Fermi surface, the resistivity comes out 16% lower, and changes by up to 16% along single directions, and the wire's differs by 4%. That is usually mostly the coarser mesh's own error, and no error bar. The full mesh's density of states is within 3% of the converged one. There were 2 runs, in which the phonons' mesh, the k-points and the Fermi surface's mesh stood for supercells of the following widths. At 15, 29 and 87 Å, the softest phonons depended much on their interpolation, and λ was 0.51. The run at 17, 35 and 105 Å gave this result.", "The remaining notes are on the crystal's structure and ground state.", "Its cell's c ends 8% longer than in the measured structure from which it began, which is beyond the usual error.", "The crystal lies 12 meV per atom above another structure of this formula, one from the Materials Project in space group F-43m.", "Spin–orbit coupling takes the ground state's density of states at the Fermi level from 0.23 to 0.16 per eV per atom."]}, "run_times": {"this_property": ["r²SCAN single point (4 atoms, 5×5×5 k-mesh): 5 s on 4 vCPUs (AMD EPYC).", "r²SCAN relaxation, 2 runs (4 atoms): 13 s (288 k-points, 5 steps) and 14 s (320 k-points, 7 steps) on 4 vCPUs (AMD EPYC).", "r²SCAN relaxation (4 atoms, 1,694 k-points, 5 steps): 9 s on 16 vCPUs (AMD EPYC).", "r²SCAN DFPT electron–phonon coupling with its ground state, Boltzmann resistivity and Eliashberg equations (4 atoms, 6×6×6 k-mesh, 3×3×3 q-mesh, 18×18×18 fine k- and q-mesh): 16 min on 16 vCPUs (AMD EPYC).", "r²SCAN DFPT electron–phonon coupling with its ground state, Boltzmann resistivity and Eliashberg equations (4 atoms, 256 k-points, 32-point q-mesh, 6,912-point fine k- and q-mesh): 16 min on 60 vCPUs (Intel Xeon).", "Together these used 20 vCPU-hours."]}}